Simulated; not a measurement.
{"material": "amorphous Ge₃₅As₃₀Se₃₅", "family": "selector and phase-change alloys", "design": {"base": "Ge", "second": "Se", "second_percent": 35, "third": "As", "third_percent": 30, "fourth": null, "fourth_percent": 0}, "nominal_atomic_percent": {"As": 30.0, "Ge": 35.0, "Se": 35.0}, "method": "One cell of this glass, which learned potentials quenched from the melt and DFT then relaxed. One cell's values scatter about the glass's. The melts were cooled under a load, which was chosen to bring six trial glasses near their measured densities. So fast a quench leaves more disorder than a real glass has, and the composition may really crystallise or unmix. VASP then calculated the cells in r²SCAN+rVV10 at one k-point, without spin. A cell counts as relaxed if no force is over 0.15 eV/Å. A learned potential proposes how the ions follow a strain or a field, and directions in which it slides are pinned. That can leave one cell's modulus a fifth too high. The moduli are Voigt's averages, an upper bound. Neighbours are counted within 0.4 Å of the sum of their covalent radii but not across four-membered rings, and their means are over the atoms. The mean bond length averages each kind of bond's median. The formation energy is from the elements' crystals and molecules, whose runs had their own cutoff and k-meshes, with no correction. The electrons' responses are plain r²SCAN's. The spectrum is of independent electrons on a finer mesh, with the empty bands raised by HSE06's shift. Tauc's line is fitted where α is 100,000 to 400,000 per cm. The index is at 1550 nm, from that spectrum alone. The index leaves out the defects' absorption, below the Tauc gap or under 0.25 eV in r²SCAN. A nearly gapless cell's index can be a fifth from the others'.", "check_against_measurements": {"summary": "Against measurements on chalcogenide films and glasses, this method's mean error, and its root-mean-square error in a change, were: density 3% low and 4% (32 cases, and 1 with no value); Young's modulus 14% low and 20% (32 cases); index 7% high and 11% (18 cases); dielectric constant κ 4% high and 24% (8 cases, and 2 with no value); Tauc gap 22% low and 29% (27 cases). Over amorphous materials of all sorts, they were 1% high and 2% for 50 bond lengths, and 1% high and 13% for 53 coordination numbers. Between like materials the Tauc gap did no better than predicting no change. There were too few cases to judge dielectric constant κ. No formation energy or thermal conductivity was compared.", "properties": {"density": {"bar": "met", "least_change_taken_as_resolved": "10%"}, "Young's modulus": {"bar": "missed, with an error in a change of 20%, against a bar of 13% and 44% for predicting no change", "least_change_taken_as_resolved": "22%"}, "refractive index": {"bar": "missed, with an error in a change of 11%, against a bar of 3.5% and 22% for predicting no change", "least_change_taken_as_resolved": "13%"}, "mean bond length": {"bar": "missed, with an error in a change of 2.7% among films, against a bar of 2% and 22% for predicting no change", "least_change_taken_as_resolved": "4%"}, "mean coordination number": {"bar": "missed, with an error in a change of 13% (15% among films), against a bar of 10% and 69% for predicting no change", "least_change_taken_as_resolved": "17%"}}, "failed": {"Tauc gap, between like materials": "an error in a change of 29%, against a bar of 9% and 24% for predicting no change"}}, "atoms_in_the_cell": {"As": 30, "Ge": 35, "Se": 35}, "density_g_per_cm3": 4.678, "youngs_modulus_gpa": 28.95, "mean_coordination": 3.0, "mean_bond_length_angstrom": 2.45, "formation_energy_ev_per_atom": -0.047, "static_dielectric_constant": 14.113, "refractive_index": 3.409, "tauc_gap_ev": 1.052, "bulk_modulus_gpa": 21.648, "shear_modulus_gpa": 11.334, "electronic_dielectric_constant": 10.281, "hse06_gap_between_levels_at_gamma_ev": 0.991, "failures": [], "structure_from_the_learned_potential": {"cubic_cell_side_angstrom": 13.89, "positions_angstrom": {"As": [[6.883, 6.104, 13.387], [12.109, 1.29, 1.285], [11.023, 1.576, 8.911], [10.777, 3.787, 10.048], [5.881, 0.724, 11.196], [8.648, 13.409, 2.298], [3.074, 9.136, 9.994], [0.082, 1.54, 2.855], [6.124, 11.26, 1.841], [5.333, 11.579, 4.129], [1.99, 6.058, 1.878], [10.915, 12.632, 12.41], [0.767, 5.182, 10.039], [2.011, 6.237, 11.871], [0.921, 10.921, 7.237], [13.662, 8.344, 10.574], [12.521, 12.36, 10.51], [0.338, 6.184, 3.686], [1.506, 9.501, 11.895], [12.0, 9.415, 4.318], [8.5, 5.378, 5.52], [11.725, 5.205, 8.24], [9.205, 0.415, 10.161], [10.19, 8.746, 0.074], [9.613, 1.92, 6.929], [7.82, 10.402, 9.818], [7.069, 0.571, 8.931], [1.729, 7.804, 4.917], [1.278, 6.813, 7.146], [9.986, 10.315, 12.081]], "Ge": [[6.885, 8.928, 2.325], [11.838, 9.981, 10.478], [7.951, 2.009, 11.549], [11.359, 1.302, 5.286], [12.335, 12.835, 0.516], [5.746, 9.383, 12.958], [10.374, 1.083, 3.047], [12.695, 7.744, 2.592], [2.06, 3.225, 10.727], [3.173, 8.428, 2.529], [4.247, 13.79, 3.987], [1.835, 1.918, 1.091], [6.012, 11.123, 11.267], [5.169, 3.952, 8.942], [7.29, 13.091, 4.39], [3.314, 10.638, 6.14], [9.513, 10.627, 1.687], [2.847, 3.795, 2.531], [1.1, 8.88, 8.518], [0.395, 9.864, 5.1], [0.552, 13.463, 4.224], [6.964, 12.112, 8.124], [10.507, 4.149, 6.389], [7.633, 6.454, 11.059], [7.608, 1.688, 1.572], [4.663, 5.129, 5.309], [5.32, 2.189, 0.648], [0.484, 6.247, 13.795], [10.203, 7.116, 8.59], [3.739, 6.664, 7.16], [9.834, 6.95, 4.2], [0.726, 11.836, 11.712], [12.965, 3.881, 11.292], [3.915, 11.436, 9.936], [7.769, 8.314, 0.11]], "Se": [[12.653, 4.603, 13.579], [3.788, 0.407, 1.668], [4.205, 10.397, 0.679], [6.007, 3.685, 6.804], [12.333, 3.476, 4.987], [4.271, 6.047, 9.473], [8.988, 3.055, 3.029], [3.168, 4.213, 12.604], [0.76, 12.595, 0.078], [2.583, 3.904, 4.922], [13.537, 8.455, 0.471], [5.29, 7.555, 3.37], [8.151, 6.929, 7.32], [11.664, 7.408, 5.653], [2.503, 13.136, 10.772], [4.674, 8.872, 7.203], [4.503, 12.323, 7.733], [8.493, 12.168, 6.249], [10.975, 9.391, 8.313], [1.208, 11.295, 3.356], [5.179, 4.088, 2.162], [0.247, 1.77, 11.251], [11.723, 11.426, 2.357], [7.425, 4.02, 10.086], [3.584, 2.194, 9.221], [8.953, 2.597, 13.584], [4.787, 7.19, 13.018], [6.563, 8.26, 9.773], [9.939, 6.922, 11.007], [6.778, 12.907, 12.649], [6.029, 1.166, 4.892], [12.784, 13.383, 5.979], [8.785, 9.198, 3.828], [2.457, 0.251, 5.498], [10.79, 6.314, 2.149]]}}, "structure_relaxed_by_dft": {"cubic_cell_side_angstrom": 13.892, "positions_angstrom": {"As": [[6.899, 6.016, 13.389], [12.113, 1.28, 1.285], [11.058, 1.582, 8.915], [10.766, 3.806, 10.044], [5.872, 0.738, 11.199], [8.669, 13.38, 2.268], [3.095, 9.174, 10.013], [0.079, 1.559, 2.877], [6.136, 11.236, 1.785], [5.356, 11.516, 4.114], [1.981, 6.044, 1.857], [10.895, 12.6, 12.453], [0.777, 5.171, 10.059], [2.008, 6.242, 11.898], [0.925, 10.947, 7.263], [13.649, 8.366, 10.564], [12.499, 12.354, 10.571], [0.355, 6.209, 3.702], [1.483, 9.512, 11.881], [12.03, 9.476, 4.335], [8.499, 5.367, 5.488], [11.706, 5.223, 8.217], [9.222, 0.42, 10.188], [10.254, 8.649, 0.032], [9.61, 1.891, 6.944], [7.841, 10.395, 9.836], [7.079, 0.551, 8.937], [1.756, 7.849, 4.908], [1.277, 6.856, 7.132], [9.976, 10.282, 12.084]], "Ge": [[6.889, 8.918, 2.312], [11.808, 9.976, 10.482], [7.949, 2.038, 11.535], [11.346, 1.283, 5.266], [12.347, 12.823, 0.549], [5.801, 9.279, 12.92], [10.362, 1.077, 3.035], [12.728, 7.807, 2.61], [2.038, 3.203, 10.769], [3.162, 8.442, 2.491], [4.258, 13.745, 3.96], [1.846, 1.93, 1.094], [6.02, 11.142, 11.296], [5.16, 3.972, 8.934], [7.313, 13.056, 4.358], [3.334, 10.691, 6.167], [9.545, 10.527, 1.64], [2.848, 3.77, 2.574], [1.128, 8.896, 8.522], [0.422, 9.903, 5.104], [0.573, 13.477, 4.21], [6.941, 12.093, 8.122], [10.482, 4.129, 6.392], [7.637, 6.434, 11.057], [7.59, 1.674, 1.587], [4.684, 5.183, 5.293], [5.314, 2.166, 0.586], [0.44, 6.273, 13.813], [10.188, 7.134, 8.572], [3.749, 6.674, 7.189], [9.87, 6.955, 4.246], [0.722, 11.84, 11.743], [12.935, 3.918, 11.304], [3.921, 11.484, 9.994], [7.804, 8.244, 0.123]], "Se": [[12.522, 4.727, 13.535], [3.772, 0.343, 1.635], [4.215, 10.325, 0.629], [5.951, 3.668, 6.788], [12.26, 3.49, 4.908], [4.278, 6.063, 9.509], [8.948, 3.05, 3.058], [3.157, 4.195, 12.642], [0.768, 12.577, 0.12], [2.589, 3.949, 4.953], [13.554, 8.519, 0.476], [5.279, 7.584, 3.379], [8.119, 6.883, 7.317], [11.742, 7.399, 5.653], [2.528, 13.172, 10.906], [4.688, 8.915, 7.255], [4.484, 12.394, 7.781], [8.49, 12.149, 6.263], [10.972, 9.405, 8.292], [1.257, 11.314, 3.33], [5.181, 4.065, 2.107], [0.206, 1.794, 11.34], [11.681, 11.475, 2.437], [7.44, 4.016, 9.993], [3.567, 2.206, 9.237], [8.938, 2.624, 13.574], [4.797, 7.087, 13.022], [6.556, 8.227, 9.705], [9.937, 6.957, 10.993], [6.747, 12.928, 12.713], [6.068, 1.159, 4.777], [12.795, 13.395, 5.953], [8.817, 9.222, 3.81], [2.482, 0.301, 5.468], [10.801, 6.35, 2.164]]}}, "run_times": ["melt and quench on a learned NEP in LAMMPS, and an anneal on PET-MAD-S 1.6, 6 runs (100 atoms): 912 to 1,420 s each on 4 vCPUs (AMD EPYC).", "r²SCAN+rVV10 relaxation in VASP, 6 runs (100 atoms): 367 to 1,261 s each on 16 vCPUs (AMD EPYC, Intel Xeon).", "r²SCAN response to a field in VASP, with no result: 5,042 s on 16 vCPUs (AMD EPYC).", "r²SCAN+rVV10 elastic constants in VASP, 6 runs (100 atoms): 660 to 935 s each on 16 vCPUs (AMD EPYC, Intel Xeon).", "HSE06 levels in VASP, 4 runs (100 atoms): 119 to 223 s each on 16 vCPUs (AMD EPYC, Intel Xeon).", "r²SCAN optical spectrum in VASP, 4 runs (100 atoms): 542 to 663 s each on 16 vCPUs (AMD EPYC, Intel Xeon).", "r²SCAN response to a field in VASP, 3 runs (100 atoms): 1,212 to 2,879 s each on 16 vCPUs (AMD EPYC, Intel Xeon).", "r²SCAN+rVV10 force constants in VASP, 3 runs (100 atoms): 396 to 554 s each on 16 vCPUs (AMD EPYC, Intel Xeon)."]}